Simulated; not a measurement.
{"formula": "Ba3CoN2F", "space_group": "P4/mmm", "property": "plasma frequency and Fermi velocity", "method": {"name": "r²SCAN", "program": "The DFT code and BoltzTraP2 26.3.1", "known_error": "In our tests on 28 metals, its plasma frequencies missed the measured ones by 13% in the median and were mostly too high, most of all in the magnets Fe and FeSn, at 1.7 and 2.6 times the measured."}, "notes": ["BoltzTraP2 interpolated the bands from 459 irreducible k-points. The sums over the Fermi surface are at 300 K, without spin–orbit coupling. The plasma frequency is Drude's, unscreened. All electrons are taken to have one mean free path λ, which isn't calculated. Correlations that make electrons heavier are left out.", "These are the figures of the magnetic order that is given, and can change much with that order.", "The remaining notes are on the crystal's structure and ground state.", "A non-collinear magnetic order, of which none was calculated, may be lower.", "r²SCAN can give a metal moments that are too large, or that the real one lacks, and can choose the wrong order."], "caution": "The crystal's structure or ground state is in some doubt; see the notes after the results.", "values": {"plasma_frequency_eV": 1.8, "rms_fermi_velocity_1e5_m_per_s": 2.81, "resistivity_times_mean_free_path_1e-16_ohm_m2": 48.4, "lowest_plasma_frequency_eV": 0.92, "highest_plasma_frequency_eV": 2.1, "resistivity_times_mean_free_path_along_best_axis_1e-16_ohm_m2": 35.2, "resistivity_times_mean_free_path_along_worst_axis_1e-16_ohm_m2": 195}, "structure": {"cell": {"a": 4.079, "c": 9.003}, "sites": [["Ba", "1a", 0, 0, 0], ["Ba", "2h", 0.5, 0.5, 0.3082], ["Co", "1b", 0, 0, 0.5], ["N", "2g", 0, 0, 0.3003], ["F", "1c", 0.5, 0.5, 0]], "relaxed_in": "r²SCAN", "starting_structure": "a calculated one, made by putting other elements into a structure from the Materials Project or the Crystallography Open Database and relaxing it with the learned potential PET-OMat"}, "ground_state": {"method": "r²SCAN", "program": "dft", "energy_above_hull_meV_per_atom": 84, "magnetic_order": "antiferromagnetic"}, "notes_on_the_results": {"notes": ["The plasma frequency is 2.10 eV in the ab plane and 0.92 along c, with a root mean square of 1.80. On their own k-mesh, these sums have 0.34 states per eV and atom at the Fermi level.", "The resistivity times λ is 35.2 × 10⁻¹⁶ Ω m² in the ab plane and 195 along c, with a harmonic mean of 48.4.", "The remaining notes are on the crystal's structure and ground state.", "Without a U, r²SCAN may turn an insulating nitride with moments into a metal: in our tests HSE06 opened a gap of over 0.3 eV in 12 of 40 such metals."]}, "run_times": {"this_property": ["r²SCAN single point with band energies, 7 runs (14 atoms, 288 k-points, spin-polarised): from 10 s (bands at 40 k-points) to 73 s (bands at 320 k-points) on 16 vCPUs (AMD EPYC), summing to 5.1 min.", "BoltzTraP2, band interpolation and Boltzmann transport, 4 runs (14 atoms, 12 bands): from 3 s (40 irreducible k-points) to 4 s (459 irreducible k-points) on 4 vCPUs (Intel Xeon), summing to 13 s.", "Together these used 82 vCPU-minutes."]}}